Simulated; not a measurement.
{"pair": "Ne–P", "atomic_numbers": [10, 15], "series": ["Short-range repulsion between Ne and another atom", "Short-range repulsion between P and another atom"], "about": "The energy of two neutral atoms as they're pushed together, over that of the separate atoms in the same method. It sets how an ion scatters and slows in plasma etching, sputtering and implantation. Each value is that of the lowest electronic state found with the nuclei at rest. A real collision can be too fast to stay in that state, and can eject electrons, and in a solid the neighbours change the last few eV.", "method": "All-electron calculations in PySCF, spin-unrestricted, with scalar relativity (spin-free X2C), Gaussian nuclei, density fitting and no spin–orbit coupling. The basis is Dyall's uncontracted all-electron triple-zeta one, to which we added even-tempered diffuse functions, and d and f functions in its gaps. It has no counterpoise correction. Of the functionals, r²SCAN is the main one, and only ωB97M-V has a term for dispersion.", "search": "At each distance r²SCAN searched the spins and the numbers of filled σ, π, δ and φ orbitals, in the like double-zeta basis, with real orbitals and the symmetry C2v. It moved one electron at a time, tried the neighbouring distances' configurations and orbitals, and tried opposite spins on the two atoms. The other methods ranked up to twelve of its configurations within 2 eV of its lowest, in that basis. Its own lowest few and each of theirs were then run in the triple-zeta basis, where each method gives its lowest. They all start from r²SCAN's orbitals, so they can miss a state that it puts higher or lacks, as where Hartree–Fock would part the two spins further, or slide into another of the same symmetry. No solution's stability was tested, so one may be a saddle point, and too high. For each free atom, up to eight within 2 eV were run in every method. A d-block atom was also run from every high-spin filling of its s and d orbitals, and of their hybrids. Under about 100 eV, Hartree–Fock then made a like search of its own for the pair, and gives the lower of its two results. MP2 and CCSD(T) weren't run on that search's states.", "correlated_methods": "CCSD(T) is unrestricted MP2 in the triple-zeta basis, plus the difference between CCSD(T) and MP2 in the double-zeta one, without its highest empty orbitals. For the pair it's the lowest over the configurations that are lowest in r²SCAN, ωB97M-V or MP2. A run with an amplitude over 0.6 has broken down, and isn't counted, for the pair or for an atom. CCSD(T) also needs the same Hartree–Fock determinant in both bases. So under 100 eV it isn't given where a jump in the difference between their MP2 correlation energies suggests otherwise, as at about 0.2% of points. MP2 and CCSD(T) correlate all 25 electrons.", "formulas": "ZBL, Kr–C and Molière aren't calculations of this pair. They're the general screened Coulomb formulas that simulators of sputtering and implantation use, with the last two on Firsov's screening length, as in SDTrimSP's manual (Mutzke et al., report IPP 2019-02).", "numerical_checks": "A sample of 89 pairs was searched again, about twice as widely. Atoms with open d shells are the hardest to search, and there is one such atom in 39 of those pairs, and two in 14. Of the sample's 1845 distances, the second search was over 0.05 eV lower at 5 (at worst by 0.08 eV, for Mg–La at 2.2 Å, or 4% of its energy of 2.11 eV), and the first at 4 (at worst by 0.12 eV, for Br–Zr at 2 Å, or 7.1% of its energy of -1.67 eV). At 24 test geometries of 12 pairs, a much finer grid, exact integrals on the same density, and dropping fewer nearly dependent functions each moved r²SCAN's repulsion by at most 0.004 eV, and at most 0.7%.", "lab_check": "This sort of pair hasn't been checked against measurements, which we have only for pairs of noble gases. Pairs of noble gases missed our check against 26 curves of 14 pairs, which were fitted to the scattering of fast beams between 1954 and 1974, and mostly come from one review (Leonas, Sov. Phys. Usp. 15, 266 (1973)). At the middles of those curves, from 0.4 to 78 eV, r²SCAN's closest approach is off by a mean 5.4% (the mark was 5%, the signed mean is +3.7% and the worst 13%), CCSD(T)'s by 5.4% and the ZBL formula's by 9.7%. In its changes between pairs, of a mean 0.61 Å, r²SCAN is off by 21% (the mark was a third), with the right sign in 219 of the 222 over 0.1 Å.", "free_atoms_in_r²SCAN": {"Ne": {"spin": 0, "highest_filled_level_eV": -13.97}, "P": {"spin": 3, "highest_filled_level_eV": -6.68}}, "energies_eV": [{"distance_Å": 0.1, "r²SCAN": 11157.3, "LDA": 11145.9, "PBE0": 11156.4, "ωB97M-V": 11159.4, "Hartree–Fock": 11167.8, "MP2": 11158.6, "CCSD(T)": 11160.0, "ZBL": 10701.1, "Kr–C": 11140.8, "Molière": 10634.1}, {"distance_Å": 0.125, "r²SCAN": 7836.1, "LDA": 7824.2, "PBE0": 7834.9, "ωB97M-V": 7837.6, "Hartree–Fock": 7845.9, "MP2": 7837.3, "CCSD(T)": 7838.6, "ZBL": 7451.0, "Kr–C": 7785.4, "Molière": 7446.1}, {"distance_Å": 0.15, "r²SCAN": 5790.8, "LDA": 5779.1, "PBE0": 5789.7, "ωB97M-V": 5792.3, "Hartree–Fock": 5800.3, "MP2": 5792.6, "CCSD(T)": 5793.7, "ZBL": 5445.1, "Kr–C": 5717.0, "Molière": 5475.7}, {"distance_Å": 0.2, "r²SCAN": 3445.6, "LDA": 3435.8, "PBE0": 3444.8, "ωB97M-V": 3447.0, "Hartree–Fock": 3453.6, "MP2": 3447.8, "CCSD(T)": 3448.5, "ZBL": 3192.6, "Kr–C": 3399.1, "Molière": 3267.6}, {"distance_Å": 0.25, "r²SCAN": 2178.8, "LDA": 2170.8, "PBE0": 2177.9, "ωB97M-V": 2179.7, "Hartree–Fock": 2184.1, "MP2": 2179.9, "CCSD(T)": 2180.4, "ZBL": 2029.6, "Kr–C": 2200.2, "Molière": 2132.7}, {"distance_Å": 0.3, "r²SCAN": 1442.1, "LDA": 1435.4, "PBE0": 1441.1, "ωB97M-V": 1442.6, "Hartree–Fock": 1445.6, "MP2": 1442.5, "CCSD(T)": 1442.8, "ZBL": 1361.5, "Kr–C": 1505.1, "Molière": 1480.5}, {"distance_Å": 0.35, "r²SCAN": 997.1, "LDA": 991.2, "PBE0": 996.2, "ωB97M-V": 997.4, "Hartree–Fock": 999.7, "MP2": 997.3, "CCSD(T)": 997.4, "ZBL": 950.0, "Kr–C": 1070.3, "Molière": 1074.8}, {"distance_Å": 0.4, "r²SCAN": 719.4, "LDA": 713.9, "PBE0": 718.4, "ωB97M-V": 719.4, "Hartree–Fock": 721.4, "MP2": 719.4, "CCSD(T)": 719.5, "ZBL": 683.5, "Kr–C": 783.4, "Molière": 807.0}, {"distance_Å": 0.45, "r²SCAN": 540.3, "LDA": 535.3, "PBE0": 539.3, "ωB97M-V": 540.2, "Hartree–Fock": 542.1, "MP2": 540.4, "CCSD(T)": 540.4, "ZBL": 504.0, "Kr–C": 586.4, "Molière": 621.6}, {"distance_Å": 0.5, "r²SCAN": 420.7, "LDA": 416.1, "PBE0": 419.9, "ωB97M-V": 420.5, "Hartree–Fock": 422.7, "MP2": 421.1, "CCSD(T)": 421.0, "ZBL": 379.4, "Kr–C": 447.1, "Molière": 488.2}, {"distance_Å": 0.6, "r²SCAN": 260.8, "LDA": 257.3, "PBE0": 260.3, "ωB97M-V": 260.6, "Hartree–Fock": 263.5, "MP2": 261.3, "CCSD(T)": 261.3, "ZBL": 225.8, "Kr–C": 271.6, "Molière": 314.4}, {"distance_Å": 0.7, "r²SCAN": 149.9, "LDA": 147.5, "PBE0": 149.5, "ωB97M-V": 149.8, "Hartree–Fock": 151.1, "MP2": 150.1, "CCSD(T)": 150.0, "ZBL": 141.4, "Kr–C": 172.7, "Molière": 210.6}, {"distance_Å": 0.8, "r²SCAN": 87.01, "LDA": 85.18, "PBE0": 86.79, "ωB97M-V": 86.91, "Hartree–Fock": 87.87, "MP2": 87.2, "CCSD(T)": 87.09, "ZBL": 92.0, "Kr–C": 113.8, "Molière": 144.9}, {"distance_Å": 0.9, "r²SCAN": 51.91, "LDA": 50.45, "PBE0": 51.8, "ωB97M-V": 51.83, "Hartree–Fock": 52.69, "MP2": 52.17, "CCSD(T)": 52.04, "ZBL": 61.63, "Kr–C": 77.25, "Molière": 101.5}, {"distance_Å": 1.0, "r²SCAN": 32.01, "LDA": 30.77, "PBE0": 31.94, "ωB97M-V": 31.92, "Hartree–Fock": 32.79, "MP2": 32.31, "CCSD(T)": 32.19, "ZBL": 42.26, "Kr–C": 53.65, "Molière": 72.12}, {"distance_Å": 1.1, "r²SCAN": 20.46, "LDA": 19.37, "PBE0": 20.41, "ωB97M-V": 20.35, "Hartree–Fock": 21.27, "MP2": 20.8, "CCSD(T)": 20.68, "ZBL": 29.54, "Kr–C": 37.98, "Molière": 51.79}, {"distance_Å": 1.2, "r²SCAN": 13.6, "LDA": 12.61, "PBE0": 13.55, "ωB97M-V": 13.45, "Hartree–Fock": 14.43, "MP2": 13.96, "CCSD(T)": 13.83, "ZBL": 20.99, "Kr–C": 27.31, "Molière": 37.52}, {"distance_Å": 1.3, "r²SCAN": 9.416, "LDA": 8.503, "PBE0": 9.362, "ωB97M-V": 9.229, "Hartree–Fock": 10.27, "MP2": 9.782, "CCSD(T)": 9.653, "ZBL": 15.13, "Kr–C": 19.88, "Molière": 27.37}, {"distance_Å": 1.4, "r²SCAN": 6.803, "LDA": 5.95, "PBE0": 6.742, "ωB97M-V": 6.582, "Hartree–Fock": 7.674, "MP2": 7.167, "CCSD(T)": 7.034, "ZBL": 11.05, "Kr–C": 14.63, "Molière": 20.09}, {"distance_Å": 1.5, "r²SCAN": 5.132, "LDA": 4.329, "PBE0": 5.064, "ωB97M-V": 4.88, "Hartree–Fock": 6.004, "MP2": 5.486, "CCSD(T)": 5.347, "ZBL": 8.158, "Kr–C": 10.86, "Molière": 14.82}, {"distance_Å": 1.6, "r²SCAN": 4.043, "LDA": 3.286, "PBE0": 3.968, "ωB97M-V": 3.765, "Hartree–Fock": 4.898, "MP2": 4.382, "CCSD(T)": 4.233, "ZBL": 6.091, "Kr–C": 8.115, "Molière": 10.98}, {"distance_Å": 1.8, "r²SCAN": 2.801, "LDA": 2.177, "PBE0": 2.761, "ωB97M-V": 2.525, "Hartree–Fock": 3.337, "MP2": 2.99, "CCSD(T)": 2.968, "ZBL": 3.496, "Kr–C": 4.612, "Molière": 6.1}, {"distance_Å": 2.0, "r²SCAN": 1.548, "LDA": 1.172, "PBE0": 1.533, "ωB97M-V": 1.56, "Hartree–Fock": 1.925, "MP2": 1.663, "CCSD(T)": 1.661, "ZBL": 2.078, "Kr–C": 2.667, "Molière": 3.431}, {"distance_Å": 2.2, "r²SCAN": 0.825, "LDA": 0.553, "PBE0": 0.82, "ωB97M-V": 0.835, "Hartree–Fock": 1.078, "MP2": 0.894, "CCSD(T)": 0.892, "ZBL": 1.274, "Kr–C": 1.562, "Molière": 1.949}, {"distance_Å": 2.4, "r²SCAN": 0.424, "LDA": 0.234, "PBE0": 0.427, "ωB97M-V": 0.434, "Hartree–Fock": 0.592, "MP2": 0.466, "CCSD(T)": 0.463, "ZBL": 0.801, "Kr–C": 0.924, "Molière": 1.116}, {"distance_Å": 2.6, "r²SCAN": 0.209, "LDA": 0.078, "PBE0": 0.216, "ωB97M-V": 0.218, "Hartree–Fock": 0.32, "MP2": 0.235, "CCSD(T)": 0.232, "ZBL": 0.515, "Kr–C": 0.551, "Molière": 0.644}, {"distance_Å": 2.8, "r²SCAN": 0.097, "LDA": 0.008, "PBE0": 0.105, "ωB97M-V": 0.106, "Hartree–Fock": 0.172, "MP2": 0.114, "CCSD(T)": 0.111, "ZBL": 0.338, "Kr–C": 0.331, "Molière": 0.374}, {"distance_Å": 3.0, "r²SCAN": 0.041, "LDA": -0.019, "PBE0": 0.049, "ωB97M-V": 0.048, "Hartree–Fock": 0.091, "MP2": 0.052, "CCSD(T)": 0.05, "ZBL": 0.225, "Kr–C": 0.2, "Molière": 0.218}], "closest_approach": {"about": "The turning point of a head-on collision with that energy in the centre-of-mass frame, by interpolating each method's energies.", "values": [{"energy_eV": 1, "distance_Å": {"r²SCAN": 2.14, "LDA": 2.045, "PBE0": 2.137, "ωB97M-V": 2.144, "Hartree–Fock": 2.225, "MP2": 2.165, "CCSD(T)": 2.164, "ZBL": 2.303, "Kr–C": 2.37, "Molière": 2.44}, "formulas'_errors_in_%_of_r²SCAN's_distance": {"ZBL": 7.6, "Kr–C": 10.7, "Molière": 14.0}, "of_the_methods_but_Hartree–Fock": {"spread_in_%_of_r²SCAN's_distance": 5.6, "against_ZBL": "all stop the atoms closer together"}}, {"energy_eV": 3, "distance_Å": {"r²SCAN": 1.767, "LDA": 1.641, "PBE0": 1.759, "ωB97M-V": 1.713, "Hartree–Fock": 1.844, "MP2": 1.799, "CCSD(T)": 1.795, "ZBL": 1.858, "Kr–C": 1.957, "Molière": 2.047}, "formulas'_errors_in_%_of_r²SCAN's_distance": {"ZBL": 5.1, "Kr–C": 10.7, "Molière": 15.8}, "of_the_methods_but_Hartree–Fock": {"spread_in_%_of_r²SCAN's_distance": 8.9, "against_ZBL": "all stop the atoms closer together"}}, {"energy_eV": 10, "distance_Å": {"r²SCAN": 1.283, "LDA": 1.258, "PBE0": 1.281, "ωB97M-V": 1.278, "Hartree–Fock": 1.309, "MP2": 1.293, "CCSD(T)": 1.29, "ZBL": 1.432, "Kr–C": 1.528, "Molière": 1.632}, "formulas'_errors_in_%_of_r²SCAN's_distance": {"ZBL": 11.7, "Kr–C": 19.1, "Molière": 27.2}, "of_the_methods_but_Hartree–Fock": {"spread_in_%_of_r²SCAN's_distance": 2.8, "against_ZBL": "all stop the atoms closer together"}}, {"energy_eV": 30, "distance_Å": {"r²SCAN": 1.014, "LDA": 1.005, "PBE0": 1.014, "ωB97M-V": 1.013, "Hartree–Fock": 1.02, "MP2": 1.016, "CCSD(T)": 1.015, "ZBL": 1.096, "Kr–C": 1.171, "Molière": 1.271}, "formulas'_errors_in_%_of_r²SCAN's_distance": {"ZBL": 8.0, "Kr–C": 15.5, "Molière": 25.3}, "of_the_methods_but_Hartree–Fock": {"spread_in_%_of_r²SCAN's_distance": 1.1, "against_ZBL": "all stop the atoms closer together"}}, {"energy_eV": 100, "distance_Å": {"r²SCAN": 0.774, "LDA": 0.77, "PBE0": 0.773, "ωB97M-V": 0.774, "Hartree–Fock": 0.776, "MP2": 0.774, "CCSD(T)": 0.774, "ZBL": 0.78, "Kr–C": 0.833, "Molière": 0.904}, "formulas'_errors_in_%_of_r²SCAN's_distance": {"ZBL": 0.8, "Kr–C": 7.6, "Molière": 16.8}, "of_the_methods_but_Hartree–Fock": {"spread_in_%_of_r²SCAN's_distance": 0.5, "against_ZBL": "all stop the atoms closer together"}}, {"energy_eV": 300, "distance_Å": {"r²SCAN": 0.572, "LDA": 0.569, "PBE0": 0.571, "ωB97M-V": 0.571, "Hartree–Fock": 0.573, "MP2": 0.572, "CCSD(T)": 0.572, "ZBL": 0.544, "Kr–C": 0.579, "Molière": 0.611}, "formulas'_errors_in_%_of_r²SCAN's_distance": {"ZBL": -4.8, "Kr–C": 1.3, "Molière": 7.0}, "of_the_methods_but_Hartree–Fock": {"spread_in_%_of_r²SCAN's_distance": 0.5, "against_ZBL": "all stop the atoms farther apart"}}, {"energy_eV": 1000, "distance_Å": {"r²SCAN": 0.3496, "LDA": 0.3487, "PBE0": 0.3494, "ωB97M-V": 0.3496, "Hartree–Fock": 0.35, "MP2": 0.3496, "CCSD(T)": 0.3496, "ZBL": 0.3426, "Kr–C": 0.3605, "Molière": 0.3621}, "formulas'_errors_in_%_of_r²SCAN's_distance": {"ZBL": -2.0, "Kr–C": 3.1, "Molière": 3.6}, "of_the_methods_but_Hartree–Fock": {"spread_in_%_of_r²SCAN's_distance": 0.3, "against_ZBL": "all stop the atoms farther apart"}}, {"energy_eV": 3000, "distance_Å": {"r²SCAN": 0.2146, "LDA": 0.2142, "PBE0": 0.2145, "ωB97M-V": 0.2146, "Hartree–Fock": 0.2148, "MP2": 0.2146, "CCSD(T)": 0.2146, "ZBL": 0.2065, "Kr–C": 0.2136, "Molière": 0.2093}, "formulas'_errors_in_%_of_r²SCAN's_distance": {"ZBL": -3.8, "Kr–C": -0.5, "Molière": -2.4}, "of_the_methods_but_Hartree–Fock": {"spread_in_%_of_r²SCAN's_distance": 0.2, "against_ZBL": "all stop the atoms farther apart"}}]}, "momentum_transfer_cross_section": {"about": "The classical scattering integral of 1 − cos θ over the impact area, at that energy in the centre-of-mass frame, by our own quadrature. A calculated curve counts only where it's positive, so the pair's attraction is left out. The nuclear stopping is the energy that the moving atom loses to one at rest, integrated over the impact area, and so is that area times half its loss in a head-on collision. It's for the elements' mean masses, and leaves out electronic stopping.", "values": [{"energy_eV": 100, "area_Å²": {"r²SCAN": 2.21, "LDA": 2.19, "PBE0": 2.21, "ωB97M-V": 2.21, "Hartree–Fock": 2.22, "MP2": 2.21, "CCSD(T)": 2.21, "ZBL": 2.39, "Kr–C": 2.73, "Molière": 3.24}, "formulas'_errors_in_%_of_r²SCAN's_area": {"ZBL": 8.2, "Kr–C": 23.6, "Molière": 46.7}, "nuclear_stopping": {"Ne on P": {"energy_in_the_laboratory_eV": 165, "eV_Å²": {"r²SCAN": 174.0, "ZBL": 188.0}}, "P on Ne": {"energy_in_the_laboratory_eV": 253, "eV_Å²": {"r²SCAN": 267.0, "ZBL": 289.0}}}}, {"energy_eV": 300, "area_Å²": {"r²SCAN": 1.29, "LDA": 1.28, "PBE0": 1.29, "ωB97M-V": 1.29, "Hartree–Fock": 1.29, "MP2": 1.29, "CCSD(T)": 1.29, "ZBL": 1.21, "Kr–C": 1.38, "Molière": 1.59}, "formulas'_errors_in_%_of_r²SCAN's_area": {"ZBL": -5.7, "Kr–C": 7.3, "Molière": 23.7}, "nuclear_stopping": {"Ne on P": {"energy_in_the_laboratory_eV": 495, "eV_Å²": {"r²SCAN": 305.0, "ZBL": 287.0}}, "P on Ne": {"energy_in_the_laboratory_eV": 760, "eV_Å²": {"r²SCAN": 468.0, "ZBL": 441.0}}}}, {"energy_eV": 1000, "area_Å²": {"r²SCAN": 0.547, "LDA": 0.543, "PBE0": 0.546, "ωB97M-V": 0.547, "Hartree–Fock": 0.548, "MP2": 0.547, "CCSD(T)": 0.547, "ZBL": 0.514, "Kr–C": 0.576, "Molière": 0.61}, "formulas'_errors_in_%_of_r²SCAN's_area": {"ZBL": -6.0, "Kr–C": 5.4, "Molière": 11.6}, "nuclear_stopping": {"Ne on P": {"energy_in_the_laboratory_eV": 1652, "eV_Å²": {"r²SCAN": 431.0, "ZBL": 405.0}}, "P on Ne": {"energy_in_the_laboratory_eV": 2535, "eV_Å²": {"r²SCAN": 662.0, "ZBL": 622.0}}}}, {"energy_eV": 3000, "area_Å²": {"r²SCAN": 0.217, "LDA": 0.216, "PBE0": 0.217, "ωB97M-V": 0.217, "Hartree–Fock": 0.218, "MP2": 0.217, "CCSD(T)": 0.217, "ZBL": 0.204, "Kr–C": 0.222, "Molière": 0.219}, "formulas'_errors_in_%_of_r²SCAN's_area": {"ZBL": -6.1, "Kr–C": 2.4, "Molière": 1.1}, "nuclear_stopping": {"Ne on P": {"energy_in_the_laboratory_eV": 4955, "eV_Å²": {"r²SCAN": 514.0, "ZBL": 482.0}}, "P on Ne": {"energy_in_the_laboratory_eV": 7605, "eV_Å²": {"r²SCAN": 789.0, "ZBL": 741.0}}}}]}, "electronic_states": {"about": "In r²SCAN. The screening is the energy as a share of the bare nuclei's repulsion. The spin is the excess of electrons with one spin over those with the other, or 2S. Where S² is well over S(S + 1), the determinant mixes several spin states, and its spin needn't be the true ground state's. Other methods' spins are given where their lowest configuration's differs. A dipole is positive if the second atom's end is. The next configuration's energy is over the lowest's, and is given only where one that was run lies within 1 eV. It has to differ in its numbers of σ, π, δ or φ electrons, or of doubly filled orbitals.", "values": [{"distance_Å": 0.1, "screening": 0.517, "electrons": "13 σ, 12 π", "spin": 1, "S²": 0.75, "highest_filled_level_eV": -2.56, "dipole_D": 3.67, "starts_tried": 7}, {"distance_Å": 0.125, "screening": 0.453, "electrons": "13 σ, 12 π", "spin": 1, "S²": 0.75, "highest_filled_level_eV": -2.73, "dipole_D": 3.13, "starts_tried": 8}, {"distance_Å": 0.15, "screening": 0.402, "electrons": "13 σ, 12 π", "spin": 1, "S²": 0.75, "highest_filled_level_eV": -2.99, "dipole_D": 2.63, "starts_tried": 6}, {"distance_Å": 0.2, "screening": 0.319, "electrons": "13 σ, 12 π", "spin": 1, "S²": 0.75, "highest_filled_level_eV": -3.6, "dipole_D": 1.9, "starts_tried": 6}, {"distance_Å": 0.25, "screening": 0.252, "electrons": "13 σ, 12 π", "spin": 1, "S²": 0.75, "highest_filled_level_eV": -4.1, "dipole_D": 1.52, "starts_tried": 5}, {"distance_Å": 0.3, "screening": 0.2, "electrons": "13 σ, 12 π", "spin": 1, "S²": 0.75, "highest_filled_level_eV": -4.39, "dipole_D": 1.41, "starts_tried": 5}, {"distance_Å": 0.35, "screening": 0.162, "electrons": "13 σ, 12 π", "spin": 1, "S²": 0.75, "highest_filled_level_eV": -4.5, "dipole_D": 1.45, "starts_tried": 5}, {"distance_Å": 0.4, "screening": 0.133, "electrons": "13 σ, 12 π", "spin": 1, "S²": 0.75, "highest_filled_level_eV": -4.51, "dipole_D": 1.52, "starts_tried": 7}, {"distance_Å": 0.45, "screening": 0.113, "electrons": "13 σ, 12 π", "spin": 1, "S²": 0.75, "highest_filled_level_eV": -4.51, "dipole_D": 1.55, "starts_tried": 8}, {"distance_Å": 0.5, "screening": 0.0974, "electrons": "13 σ, 12 π", "spin": 1, "S²": 0.75, "highest_filled_level_eV": -4.57, "dipole_D": 1.24, "starts_tried": 6}, {"distance_Å": 0.6, "screening": 0.0725, "electrons": "14 σ, 11 π", "spin": 1, "S²": 0.77, "highest_filled_level_eV": -4.93, "dipole_D": -2.74, "starts_tried": 9}, {"distance_Å": 0.7, "screening": 0.0486, "electrons": "14 σ, 11 π", "spin": 1, "S²": 0.76, "highest_filled_level_eV": -3.91, "dipole_D": -4.02, "starts_tried": 10}, {"distance_Å": 0.8, "screening": 0.0322, "electrons": "14 σ, 11 π", "spin": 1, "S²": 0.76, "highest_filled_level_eV": -3.66, "dipole_D": -4.42, "next_configuration_eV": 0.83, "starts_tried": 9}, {"distance_Å": 0.9, "screening": 0.0216, "electrons": "14 σ, 11 π", "spin": 1, "S²": 0.76, "highest_filled_level_eV": -3.57, "dipole_D": -4.59, "next_configuration_eV": 0.88, "starts_tried": 10}, {"distance_Å": 1.0, "screening": 0.0148, "electrons": "14 σ, 11 π", "spin": 1, "S²": 0.76, "highest_filled_level_eV": -3.58, "dipole_D": -4.57, "starts_tried": 10}, {"distance_Å": 1.1, "screening": 0.0104, "electrons": "14 σ, 11 π", "spin": 1, "S²": 0.76, "highest_filled_level_eV": -3.66, "dipole_D": -4.39, "starts_tried": 9}, {"distance_Å": 1.2, "screening": 0.00756, "electrons": "14 σ, 11 π", "spin": 1, "S²": 0.76, "highest_filled_level_eV": -3.78, "dipole_D": -4.11, "starts_tried": 9}, {"distance_Å": 1.3, "screening": 0.00567, "electrons": "14 σ, 11 π", "spin": 1, "S²": 0.76, "highest_filled_level_eV": -3.91, "dipole_D": -3.76, "starts_tried": 8}, {"distance_Å": 1.4, "screening": 0.00441, "electrons": "14 σ, 11 π", "spin": 1, "S²": 0.76, "highest_filled_level_eV": -4.04, "dipole_D": -3.39, "starts_tried": 8}, {"distance_Å": 1.5, "screening": 0.00356, "electrons": "14 σ, 11 π", "spin": 1, "S²": 0.76, "highest_filled_level_eV": -4.17, "dipole_D": -3.0, "starts_tried": 9}, {"distance_Å": 1.6, "screening": 0.003, "electrons": "14 σ, 11 π", "spin": 1, "S²": 0.76, "highest_filled_level_eV": -4.28, "dipole_D": -2.62, "next_configuration_eV": 0.83, "starts_tried": 9}, {"distance_Å": 1.8, "screening": 0.00233, "electrons": "15 σ, 10 π", "spin": 3, "S²": 3.75, "highest_filled_level_eV": -4.29, "dipole_D": -2.18, "spin_in_other_methods": {"LDA": 1, "PBE0": 1, "ωB97M-V": 1, "CCSD(T)": 1}, "next_configuration_eV": 0.05, "starts_tried": 10}, {"distance_Å": 2.0, "screening": 0.00143, "electrons": "15 σ, 10 π", "spin": 3, "S²": 3.75, "highest_filled_level_eV": -5.09, "dipole_D": -1.51, "next_configuration_eV": 0.78, "starts_tried": 10}, {"distance_Å": 2.2, "screening": 0.00084, "electrons": "15 σ, 10 π", "spin": 3, "S²": 3.75, "highest_filled_level_eV": -5.68, "dipole_D": -0.98, "starts_tried": 10}, {"distance_Å": 2.4, "screening": 0.000471, "electrons": "15 σ, 10 π", "spin": 3, "S²": 3.75, "highest_filled_level_eV": -6.08, "dipole_D": -0.63, "starts_tried": 11}, {"distance_Å": 2.6, "screening": 0.000251, "electrons": "15 σ, 10 π", "spin": 3, "S²": 3.75, "highest_filled_level_eV": -6.33, "dipole_D": -0.39, "starts_tried": 11}, {"distance_Å": 2.8, "screening": 0.000126, "electrons": "15 σ, 10 π", "spin": 3, "S²": 3.75, "highest_filled_level_eV": -6.48, "dipole_D": -0.24, "starts_tried": 11}, {"distance_Å": 3.0, "screening": 5.74e-05, "electrons": "15 σ, 10 π", "spin": 3, "S²": 3.75, "highest_filled_level_eV": -6.57, "dipole_D": -0.14, "starts_tried": 11}]}, "convergence_with_the_basis": [{"distance_Å": 0.2, "r²SCAN_eV": {"double_zeta": 3466.2, "triple_zeta": 3445.6, "quadruple_zeta": 3444.7}, "triple_over_quadruple_in_%": 0.0}, {"distance_Å": 0.6, "r²SCAN_eV": {"double_zeta": 262.9, "triple_zeta": 260.8, "quadruple_zeta": 260.7}, "triple_over_quadruple_in_%": 0.1}, {"distance_Å": 1.0, "r²SCAN_eV": {"double_zeta": 32.49, "triple_zeta": 32.01, "quadruple_zeta": 31.97}, "triple_over_quadruple_in_%": 0.1}, {"distance_Å": 1.8, "r²SCAN_eV": {"double_zeta": 2.844, "triple_zeta": 2.801, "quadruple_zeta": 2.796}, "triple_over_quadruple_in_%": 0.2}], "against_VASP": {"about": "How close VASP's PAW files can come. These are other runs than those above: r²SCAN without spin and with Fermi smearing of 0.3 eV, for the pair and its atoms, so that both codes treat spin and occupations alike. The values are free energies. VASP had its PBE-made files, a cubic box of 11 Å and the stated cutoff. Its error is against PySCF with all electrons, and includes those of its frozen cores, its overlapping spheres, its cutoff and its box, and that of PySCF's basis. The box's reached 3.5% in tests with Cs, at 3 eV. VASP's error is given as a percentage only where the all-electron repulsion is over 3 eV. A null is a run that didn't converge or finish, as VASP's may not where its spheres overlap far.", "values": [{"distance_Å": 0.6, "all_electrons_eV": 259.5, "VASP_eV": {"Ne and P at 400 eV": 179.1, "Ne_GW and P_h at 900 eV": 171.3}, "error_in_%": {"Ne and P at 400 eV": -31.0, "Ne_GW and P_h at 900 eV": -34.0}}, {"distance_Å": 0.7, "all_electrons_eV": 148.5, "VASP_eV": {"Ne and P at 400 eV": 102.6, "Ne_GW and P_h at 900 eV": 105.5}, "error_in_%": {"Ne and P at 400 eV": -30.9, "Ne_GW and P_h at 900 eV": -29.0}}, {"distance_Å": 0.8, "all_electrons_eV": 85.6, "VASP_eV": {"Ne and P at 400 eV": 60.74, "Ne_GW and P_h at 900 eV": 67.0}, "error_in_%": {"Ne and P at 400 eV": -29.0, "Ne_GW and P_h at 900 eV": -21.7}}, {"distance_Å": 0.9, "all_electrons_eV": 50.51, "VASP_eV": {"Ne and P at 400 eV": 37.98, "Ne_GW and P_h at 900 eV": 43.42}, "error_in_%": {"Ne and P at 400 eV": -24.8, "Ne_GW and P_h at 900 eV": -14.0}}, {"distance_Å": 1.0, "all_electrons_eV": 30.61, "VASP_eV": {"Ne and P at 400 eV": 25.05, "Ne_GW and P_h at 900 eV": 28.38}, "error_in_%": {"Ne and P at 400 eV": -18.2, "Ne_GW and P_h at 900 eV": -7.3}}, {"distance_Å": 1.1, "all_electrons_eV": 19.07, "VASP_eV": {"Ne and P at 400 eV": 17.08, "Ne_GW and P_h at 900 eV": 18.56}, "error_in_%": {"Ne and P at 400 eV": -10.5, "Ne_GW and P_h at 900 eV": -2.7}}, {"distance_Å": 1.2, "all_electrons_eV": 12.22, "VASP_eV": {"Ne and P at 400 eV": 11.72, "Ne_GW and P_h at 900 eV": 12.16}, "error_in_%": {"Ne and P at 400 eV": -4.1, "Ne_GW and P_h at 900 eV": -0.5}}, {"distance_Å": 1.3, "all_electrons_eV": 8.046, "VASP_eV": {"Ne and P at 400 eV": 8.024, "Ne_GW and P_h at 900 eV": 8.049}, "error_in_%": {"Ne and P at 400 eV": -0.3, "Ne_GW and P_h at 900 eV": 0.0}}, {"distance_Å": 1.4, "all_electrons_eV": 5.442, "VASP_eV": {"Ne and P at 400 eV": 5.505, "Ne_GW and P_h at 900 eV": 5.442}, "error_in_%": {"Ne and P at 400 eV": 1.2, "Ne_GW and P_h at 900 eV": 0.0}}, {"distance_Å": 1.5, "all_electrons_eV": 3.779, "VASP_eV": {"Ne and P at 400 eV": 3.841, "Ne_GW and P_h at 900 eV": 3.78}, "error_in_%": {"Ne and P at 400 eV": 1.7, "Ne_GW and P_h at 900 eV": 0.1}}, {"distance_Å": 1.6, "all_electrons_eV": 2.695, "VASP_eV": {"Ne and P at 400 eV": 2.738, "Ne_GW and P_h at 900 eV": 2.7}}, {"distance_Å": 1.8, "all_electrons_eV": 1.501, "VASP_eV": {"Ne and P at 400 eV": 1.518, "Ne_GW and P_h at 900 eV": 1.506}}]}, "run_times": ["a free atom's levels in PySCF, in r²SCAN and then Hartree–Fock, to choose its frozen core, 2 runs (1 atoms): 2 to 3 s each on 16 vCPUs (AMD EPYC).", "all-electron runs of a free atom in PySCF: a search of its configurations in r²SCAN, and then LDA, PBE0, ωB97M-V, Hartree–Fock, MP2 and CCSD(T), 2 runs (1 atoms): 5 to 8 s each on 16 vCPUs (AMD EPYC).", "all-electron runs of the pair at each distance in PySCF: a search of its configurations in r²SCAN, and then LDA, PBE0, ωB97M-V, Hartree–Fock, MP2 and CCSD(T) (2 atoms): 843 s on 16 vCPUs (AMD EPYC).", "a search of the pair's configurations, in all-electron Hartree–Fock in PySCF (2 atoms): 42 s on 16 vCPUs (AMD EPYC).", "all-electron r²SCAN single points without spin in PySCF, of the pair and its atoms (2 atoms): 20 s on 16 vCPUs (AMD EPYC)."]}